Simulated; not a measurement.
{"formula": "ZnP2", "space_group": "P4_32_12", "property": "core-level binding energy in X-ray photoemission", "of": {"line": "Zn 2p3/2"}, "method": {"name": "HSE06 without the valence electrons' spin–orbit coupling, with a core electron taken out of one atom in a supercell of 96 atoms, and the valence electrons relaxed (ΔSCF)", "program": "dft", "known_error": "In our tests without moments, this calculation in HSE06 put 15 measured lines of elements past Ti too low by 0.4 to 2.8 eV, so only differences between one element's crystals should be set against measurements."}, "notes": ["The hole leaves the supercell charged. The DFT code adds 0.15 eV for its periodic images, with the electrons' permittivity of 8.5 to 9.2 that it gives in r²SCAN.", "Counted from the valence band's top, an energy tells as much of that top as of the atom's charge, and a spectrum that is counted from the Fermi level would lie higher.", "The energies are the calculation's own, with no measured line to set their scale. In the supercell, the DFT code's search for a lower state of the electrons was off. Satellites, vibrations and surfaces are left out.", "The remaining notes are on the crystal's structure and ground state.", "The gap in r²SCAN is typically 20 to 30% too narrow, by our tests."], "structure": {"cell": {"a": 5.059, "c": 18.432}, "sites": [["Zn", "8b", 0.1374, 0.3457, 0.1991], ["P", "8b", 0.0087, 0.0178, 0.374], ["P", "8b", 0.1808, 0.6967, 0.441]], "relaxed_in": "r²SCAN", "starting_structure": "a measured one from the Crystallography Open Database"}, "values": {"binding_energy_from_the_valence_band_top_eV": 1018.16, "counted_from": "the valence band's top"}, "ground_state": {"method": "r²SCAN", "program": "dft", "energy_above_hull_meV_per_atom": 0, "magnetic_order": "none"}, "notes_on_the_results": {"notes": ["The same calculation in plain r²SCAN gives 1023.79 eV. Part of that difference is the core's own, and alike in all of the element's crystals."]}, "run_times": {"this_property": ["HSE06 single point (24 atoms, 16 k-points): 33 s on 16 vCPUs (AMD EPYC).", "r²SCAN DFPT permittivity and Born charges with their ground state (24 atoms, 36 k-points, further k-points of its own for the field's response): 74 s on 16 vCPUs (AMD EPYC).", "pydefect, image-charge correction: 2 s on 4 vCPUs (AMD EPYC).", "HSE06 ΔSCF core-level binding energy from a ground state and a spin-polarised core-hole run (96 atoms, 4 k-points): 1.9 h on 32 vCPUs (Intel Xeon).", "r²SCAN single point (24 atoms, 16 k-points): 11 s on 4 vCPUs (AMD EPYC).", "r²SCAN ΔSCF core-level binding energy from a ground state and a spin-polarised core-hole run (96 atoms, 4 k-points): 3.0 min on 16 vCPUs (AMD EPYC).", "Together these used 63 vCPU-hours."]}}